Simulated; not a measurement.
{"fragment": "SiI3OCH(CH3)2", "formula": "SiC3H7OI3", "face": "Ti₅Si₃(0001)", "about": "Part of a network of reactions for the thermal atomic layer deposition of Ti5Si3 on itself. The slab was cut from the crystal at rev-vdW-DF2's lattice (a = 7.444, c = 5.105 Å), and is 7.7 Å thick, with its lowest 53% of atoms held and Si and Ti outermost. In rev-vdW-DF2 it had the lowest surface energy of 13 endings of 3 low-index faces that aren't polar, each in its smallest cell, at chemical potentials midway between those of the film's equilibria with its two neighbouring solids. It's a magnet in rev-vdW-DF2, with up to 0.3 μB on an atom, and the learned potentials that proposed its structures take no spin. In rev-vdW-DF2's tests of this slab with Cl, CO and an adatom, a finer k-mesh than the energies' moved an energy of adsorption by up to 0.005 eV (0.2%), and more held layers by 0.08 eV (3.8%), where the percentages are of those energies' mean size. The moments lie in the slab's held underside, and the calculated crystal has none. They vary by a few μB a cell with the method and the k-mesh, at little cost in energy. r²SCAN+rVV10 would make the clean slab a stronger magnet, and 10 meV an atom lower than without spin, but that state isn't used.", "method": "Plane-wave PAW DFT. rev-vdW-DF2 made the structures and vibrations, from starts that learned potentials proposed, and r²SCAN+rVV10, optB88-vdW and RPBE are single points on those structures. optB88-vdW is close kin to rev-vdW-DF2, so their agreement shows little, and RPBE has no dispersion, so it binds large fragments too weakly. A star marks what is adsorbed. Each fragment is alone in its cell on a clean face, where a film that grows is crowded and rough. Energies are electronic, with no zero-point energy unless they say so. The slab is Ti54Si36, with its lowest 48 atoms held, in a cell of 1.44 nm² by 25 Å, with a dipole correction. Its k-mesh is 2×2 shifted for structures and 3×3 shifted for energies, which are extrapolated from a Gaussian smearing of 0.2 eV. Each energy had a search for lower electronic states. rev-vdW-DF2's also tested for a magnet, and the other methods have spin only where it found one. Free molecules and solids were relaxed in rev-vdW-DF2 too, in cells and meshes of their own, and each method has one cutoff for them and the slab. Atoms count as bonded within 1.22 times the sum of their covalent radii plus 0.1 Å, and hollows of different stacking aren't told apart. Wavenumbers are with the slab held still, so by the reduced mass the stretch of a bond to one of its atoms is too low, by up to about half where that atom is much the lighter.", "search": "The learned potential PET-MAD relaxed 112 starts, which were made by bringing the free molecule down onto the face, and as that could put its centre on the slab, 72 more that were docked. It then tried 96 changes to the lowest. Another learned potential relaxed 144 more starts. DFT relaxed 2 of the proposed structures.", "known_errors": ["Against 9 binding energies of H, O and small molecules on Ru, Rh and Ir, derived from measurements, the mean absolute error was 0.33 eV (29% of the mean size) in rev-vdW-DF2, 0.49 (43%) in r²SCAN+rVV10, 0.33 (29%) in optB88-vdW and 0.29 (25%) in RPBE. In rev-vdW-DF2, all of them were too strong. RPBE's error is mostly that of NH₃ and two alkanes, which it binds too weakly or not at all. In rev-vdW-DF2, 7 differences between them of over 0.2 eV (0.61 on average) were 25% off, and 100% had the right sign. So rev-vdW-DF2 missed our pass mark (0.2 eV and 25%, with differences under 50% off and 85% right in sign). Trends between faces are barely tested. No measured case had a halogen, a precursor or a large ligand, or was on Mo or a compound.", "A random 75 early fragments were searched again, about three times as hard and from another seed. In rev-vdW-DF2 that found a state over 0.1 eV lower (3% of a mean formation energy) in 6 of them, by at most 0.8 eV. The larger ones among them had had about 50 to 65 starts on PET-MAD, where later ones have 112."], "first_starts_that_became_something_else_on_PET-MAD": {"SiIOCH(CH3)2* + 2 I*": 50, "SiI2OCH(CH3)2* + I*": 19, "SiOCH(CH3)2* + 3 I*": 12}, "adsorption_energy_eV": {"reaction": "SiI3OCH(CH3)2(g) → SiI3OCH(CH3)2*", "rev-vdW-DF2": -3.32, "r²SCAN+rVV10": -3.31, "optB88-vdW": -3.38, "RPBE": -1.29, "range": "2.09 eV, 74% of their mean size (0.07 eV without RPBE)", "signs": "agree"}, "formation_energy_eV": {"reaction": "3 CH4(g) + H2O(g) + SiH4(g) + 3 HI(g) → SiI3OCH(CH3)2* + 7 H2(g)", "rev-vdW-DF2": -4.16, "r²SCAN+rVV10": -4.03, "optB88-vdW": -4.35, "RPBE": -1.12, "range": "3.23 eV, 95% of their mean size (0.32 eV without RPBE)", "signs": "agree"}, "desorption": {"about": "Whole, by detailed balance with an ideal gas, assuming that every collision sticks with no barrier, on 15 sites a nm². It may react sooner. The adsorbate's atoms vibrate harmonically on a rigid slab, with imaginary modes and those under 50 cm⁻¹ raised to that, which understates the entropy of what is loosely bound.", "°C": [200, 300, 400], "rev-vdW-DF2_zero_point_change_on_adsorbing_eV": -0.01, "free_energy_of_adsorption_at_10_Pa_eV": {"rev-vdW-DF2": [-1.83, -1.53, -1.24], "r²SCAN+rVV10": [-1.82, -1.52, -1.22], "optB88-vdW": [-1.89, -1.58, -1.29], "RPBE": [0.2, 0.5, 0.8]}, "log10_rate_constant_per_s": {"rev-vdW-DF2": [-16.0, -9.9, -5.8], "r²SCAN+rVV10": [-15.8, -9.8, -5.6], "optB88-vdW": [-16.5, -10.4, -6.1], "RPBE": [5.7, 7.9, 9.5], "range": [22.2, 18.3, 15.6], "range_without_RPBE": [0.7, 0.6, 0.5]}}, "in_rev-vdW-DF2": {"bonded": "O to 1 Ti; Si to 1 Si and 2 Ti; I to 1 Si and 2 Ti; I to 1 Ti", "bonds_to_the_slab_Å": {"O11–Ti(s)": [2.17], "Si12–Si(s)": [2.65], "Si12–Ti(s)": [2.74, 3.13], "I13–Ti(s)": [2.74, 2.98], "I13–Si(s)": [3.06], "I15–Ti(s)": [2.78]}, "own_bonds_Å": {"C1–C5": 1.51, "C5–C7": 1.51, "C5–O11": 1.5, "O11–Si12": 1.76, "Si12–I13": 3.12, "Si12–I14": 2.62, "Si12–I15": 2.74}, "bader_charge_e": -1.12, "bader_charges_e": {"C1": 0.01, "C5": 0.38, "C7": 0.02, "O11": -1.33, "Si12": 1.02, "I13": -0.47, "I14": -0.42, "I15": -0.42}, "work_function_eV": {"clean": 4.54, "with_it": 4.59}, "d_band_centre_of_the_bonded_atoms_when_clean_eV": 0.95, "moment_of_the_cell_μB": {"clean": 2.07, "with_it": 1.21}, "largest_move_of_a_slab_atom_Å": 0.34, "wavenumbers_cm-1": "29 36 38 51 60 71 77 81 84 109 120 132 140 172 196 227 235 270 321 356 432 434 600 765 879 908 912 1072 1131 1162 1322 1332 1353 1367 1424 1424 1437 1447 2933 2935 2965 2999 3008 3018 3032", "poses_and_their_eV_above_it_on_the_structures_mesh": [["O to 1 Ti; Si to 1 Si and 2 Ti; I to 1 Si and 2 Ti; I to 1 Ti", 0.0], ["O to 1 Ti; Si to 1 Si and 2 Ti; I to 1 Si and 2 Ti; I to 1 Ti", 0.04]], "structure_Å": "C1 0.00 0.00 3.24; H2 0.14 0.58 4.16; H3 0.42 0.59 2.40; H4 -1.08 -0.13 3.08; C5 0.71 -1.33 3.39; H6 0.27 -1.89 4.23; C7 2.20 -1.20 3.57; H8 2.40 -0.63 4.49; H9 2.66 -0.66 2.73; H10 2.69 -2.18 3.67; O11 0.42 -2.18 2.18; Si12 0.06 -3.90 2.21; I13 -2.88 -2.83 2.22; I14 -0.60 -4.48 4.68; I15 2.52 -5.02 2.65; Ti(s) 0.20 -1.58 0.11; Ti(s) -1.55 -4.36 0.03; Si(s) 0.96 -4.00 -0.28; Ti(s) -3.17 -1.60 -0.22; Si(s) -4.19 -4.06 -0.26; Ti(s) 3.24 -5.28 -0.03"}, "doubts": ["Some of these results are doubtful; see the notes after them."], "notes_on_the_results": {"doubts": ["It has no spin in r²SCAN+rVV10, which would make the slab a stronger magnet. Its energy includes rev-vdW-DF2's change with spin less the clean slab's, of -0.01 eV.", "It had the program's warning on its electronic state: unconfirmed state."]}, "run_times": ["a search for a fragment's poses with the learned potential PET-MAD (105 atoms): 2,874 s on 16 vCPUs (AMD EPYC).", "relaxations with a learned potential, and not DFT (105 atoms): 35 s on one shared H100.", "rev-vdW-DF2 relaxation of a slab, 3 runs (90 to 105 atoms): 360 to 868 s each on 16 vCPUs (AMD EPYC).", "rev-vdW-DF2 single point on a slab, with a search for lower electronic states, 4 runs (90 to 105 atoms): 38 to 9,352 s each on 16 vCPUs (AMD EPYC, Intel Xeon).", "r²SCAN+rVV10 single point on a slab, with a search for lower electronic states, 2 runs (90 to 105 atoms): 181 to 334 s each on 16 vCPUs (AMD EPYC, Intel Xeon).", "optB88-vdW single point on a slab, with a search for lower electronic states (90 atoms): 889 s on 16 vCPUs (AMD EPYC).", "RPBE single point on a slab, with a search for lower electronic states (90 atoms): 1,175 s on 16 vCPUs (AMD EPYC).", "rev-vdW-DF2 single point on a slab, with a search for lower electronic states (105 atoms): 1,347 s on 32 vCPUs (AMD EPYC).", "rev-vdW-DF2 force constants of an adsorbate by finite differences in the DFT code, 3 runs (105 atoms): 1,162 to 1,890 s each on 16 vCPUs (AMD EPYC, Intel Xeon).", "optB88-vdW single point on a slab, with a search for lower electronic states (105 atoms): 1,090 s on 32 vCPUs (Intel Xeon).", "RPBE single point on a slab, with a search for lower electronic states (105 atoms): 518 s on 32 vCPUs (AMD EPYC)."]}